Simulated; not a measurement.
{"formula": "Mg2InTaO6", "space_group": "R3", "property": "effective masses", "method": {"name": "r²SCAN without spin–orbit coupling or phonons, as the bare bands' conductivity masses, averaged over each edge's carriers at 300 K", "program": "The DFT code and BoltzTraP2 26.3.1", "known_error": "In our tests against HSE06 with spin–orbit coupling, r²SCAN's mean masses were 8% off for the electrons of 12 semiconductors and 13% off for the holes of nine, which were mostly too light."}, "notes": ["A carrier's mass is the harmonic mean over directions.", "The distance to the next band is the least at one k-point, among the states within 0.1 eV of the edge.", "Spin–orbit coupling on its heavy atoms can change the masses markedly.", "Coordinates of k are in the reciprocal axes of the conventional cell.", "The remaining notes are on the crystal's structure and ground state.", "In a wide-gap oxide of Ti, V, Nb, Ta, Mo or W, the gap in r²SCAN is typically 0 to 15% below the measured edge of absorption, by our tests."], "values": {"electron_mass_mₑ": 1.2, "electron_masses_by_direction_mₑ": {"in the ab plane": 1.2, "along c": 1.1}, "electron_density_of_states_mass_mₑ": 2.4, "effective_density_of_conduction_states_at_300_K_per_cm3": 9.5e+19, "conduction_bottom_at": "zone-boundary point k = (0, 0.5, 1)", "distance_to_the_next_conduction_band_eV": 0.82, "hole_mass_mₑ": 2.6, "hole_masses_by_direction_mₑ": {"in the ab plane": 2.3, "along c": 3.8}, "hole_density_of_states_mass_mₑ": 5.9, "effective_density_of_valence_states_at_300_K_per_cm3": 3.6e+20, "valence_top_at": "near k = (0, 0, 0.81)", "distance_to_the_next_valence_band_eV": 0.0}, "structure": {"cell": {"a": 5.241, "c": 14.131}, "sites": [["Mg", "3a", 0, 0, 0], ["Mg", "3a", 0, 0, 0.5003], ["In", "3a", 0, 0, 0.2135], ["Ta", "3a", 0, 0, 0.7071], ["O", "9b", 0.009, 0.7143, 0.6087], ["O", "9b", 0.0275, 0.3421, 0.7699]], "relaxed_in": "r²SCAN", "starting_structure": "a calculated one, made by putting other elements into a structure from the Materials Project or the Crystallography Open Database and relaxing it with the learned potential PET-OMat"}, "ground_state": {"method": "r²SCAN", "program": "dft", "energy_above_hull_meV_per_atom": 21, "magnetic_order": "none"}, "run_times": {"this_property": ["r²SCAN single point with band energies, 2 runs (10 atoms, 98 k-points): 7 s (bands at 1 k-point) and 11 s (bands at 78 k-points) on 4 vCPUs (AMD EPYC).", "r²SCAN single point with band energies, 4 runs (10 atoms, 98 k-points): from 11 s (bands at 262 k-points) to 16 s (bands at 300 k-points) on 16 vCPUs, summing to 53 s.", "BoltzTraP2, band interpolation and Boltzmann transport (10 atoms, 4 bands, 600 irreducible k-points): 10 s on 4 vCPUs (AMD EPYC).", "Together these used 16 vCPU-minutes."]}}